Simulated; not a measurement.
{"material": "amorphous SiO₂/largely crystalline HfO₂ with an oxide layer of 50% Dy and 50% La", "family": "dipole layers between amorphous silica and largely crystalline hafnia", "design": {"dopant": "La", "codopant": "Dy", "share": 50}, "added_cations_1e14_per_cm2": {"Dy": 3.63, "La": 3.63}, "method": "Learned potentials made this structure. NEP89 quenched the two films, and PET-MAD relaxed them, and then, with every mass set to 25 u, melted the middle of the stack at 5000 K, held it at 3200 K for 4.5 ps, cooled it to 1400 K in 9 ps and then to 100 K, and relaxed it. r²SCAN in our DFT code at 500 eV (PAW, Γ point, dipole correction) then relaxed it for up to 12 steps, towards 0.12 eV/Å. Atoms tagged 0 stayed where the potentials put them, and those tagged 2 moved as one body. The undoped stacks' and crystalline oxides' values were calculated beforehand in our DFT code, with the same PAW files. A threshold shift is the vacuum step of a blank, which is the same stack with a layer of HfO₂, less this stack's. The learned potential is poor for open 4f shells, so it melted Y in place of Dy, and only the DFT relaxation tells the two apart. There Dy is trivalent, with its 4f electrons held in the core, so their levels are left out of the gap.", "check_against_measurements": "This method missed its check: for six elements, differences between mean shifts were 0.32 V off, where 0.25 was allowed and predicting no change gives 0.44. That supports a large change's direction, and not its size. The other quantities are unchecked. Measured with Dy alone, in other stacks: about −0.25 V from a 1 nm cap, of which an unknown share reached the interface (Van Elshocht et al., Journal of Vacuum Science and Technology B 27, 209, 2009).", "limits": "There is no silicon channel, gate metal or fixed charge, and the layer was put at the interface by hand. The potentials have no explicit long-range electrostatics. PET-MAD's energies favour large dipoles more than r²SCAN's do, so it probably exaggerates differences between layers. The slab's free faces can set its gap. The melt's height is fixed by an assumed volume for each oxide, which the added thickness mostly repeats.", "note": "This is one small glass. Its step scatters from glass to glass by 0.6 to 1.2 V, depending on the layer, so only the mean of many is a prediction. A state's shares are as our DFT code divides it among the atoms, and another division would give other shares.", "caution": "Some of these results are doubtful; see the notes after them.", "zero_of_the_shifts": "The blank only adds HfO₂ to HfO₂, which should shift nothing, yet its vacuum step lies 0.26 ± 0.05 V from that of the stack with no layer, for an unknown cause. So the zero of these shifts is unsure by about that much, and those from the blank were mostly more negative than the measured ones.", "threshold_shift_of_all_cells_V": {"mean": -0.479, "standard_error": 0.073, "cells": 128, "mean_from_the_stack_with_no_layer": -0.215}, "r2SCAN": {"vacuum_step_hafnia_less_silica_eV": -1.399, "slab_gap_eV": 4.247, "highest_filled_state_shares": {"Si": 0.03, "O": 0.95, "Hf": 0.0, "La": 0.01, "Dy": 0.0}, "lowest_empty_state_shares": {"Si": 0.0, "O": 0.4, "Hf": 0.59, "La": 0.01, "Dy": 0.0}, "threshold_shift_V": 0.158, "largest_force_left_eV_per_angstrom": 0.052, "dopants": {"Dy": {"effective_coordination_number": 5.91, "oxygen_bond_angstrom": 2.294, "share_of_its_oxygens_on_Si": 0.58, "share_of_its_oxygens_on_Hf": 0.58}, "La": {"effective_coordination_number": 5.57, "oxygen_bond_angstrom": 2.449, "share_of_its_oxygens_on_Si": 0.62, "share_of_its_oxygens_on_Hf": 0.52}}, "Si_O_Si_bridges": 39, "oxygens_on_one_Si": 18, "O_O_bonds": 0}, "structure_from_the_learned_potentials": {"cell_angstrom": [10.5, 10.5, 29.0], "elements": "Si Si O O O O Si Si O Si Si Si O O Si O O O O O Si Si Si O Si Si O O Si Si O Si O O O O O Si Si O O O O O O O O O O O Si O Si O O O Si O O O Si O O O O O O O O Si Si O O O O O Hf Hf Hf O O O Hf O O O O O Hf O Hf O Hf O O O O Hf O O Hf O Hf Hf Hf O O Hf Hf O Hf O O O O O Hf O O O O O Hf Hf Hf O Hf O Hf O O O O O O Hf O O O O O Hf O Hf La O O Dy O O La O O O La La O O O Dy Dy O O Dy", "tags": "11101110100010000010101010011111000100001110011001001010010111100110010111211111121212222121212112221222111211222212111221212112221111222222112111111111111111111111", "positions_angstrom": [[3.442, 8.524, 12.584], [8.116, 1.063, 9.114], [2.271, 5.898, 9.544], [2.651, 1.291, 7.102], [4.838, 7.838, 13.102], [9.38, 8.98, 11.702], [6.364, 8.238, 13.515], [8.625, 1.405, 5.992], [7.411, 7.519, 12.489], [2.862, 2.906, 7.032], [1.826, 6.92, 8.385], [10.411, 3.842, 5.943], [4.912, 2.305, 12.519], [6.499, 3.457, 7.266], [7.624, 4.631, 7.31], [4.256, 3.054, 6.111], [7.015, 5.874, 6.486], [8.949, 10.359, 5.57], [6.342, 9.81, 13.775], [7.37, 8.236, 5.444], [9.538, 0.094, 11.845], [3.783, 0.12, 7.139], [2.231, 4.286, 9.735], [3.461, 9.398, 6.108], [8.981, 0.227, 14.712], [7.291, 8.768, 8.65], [8.755, 1.414, 7.636], [9.26, 9.121, 14.71], [1.658, 7.569, 16.638], [7.496, 3.908, 10.123], [0.504, 7.276, 15.543], [5.597, 3.794, 12.464], [2.096, 7.242, 5.239], [6.136, 8.044, 7.76], [7.091, 1.838, 5.506], [0.533, 4.214, 9.826], [9.135, 4.276, 6.855], [0.604, 6.722, 5.726], [6.324, 7.329, 6.297], [3.176, 3.6, 8.491], [8.764, 3.966, 11.166], [8.6, 0.74, 13.125], [7.336, 2.379, 9.626], [7.843, 4.937, 8.873], [9.776, 2.42, 5.361], [7.607, 7.969, 9.995], [1.6, 8.383, 9.095], [1.421, 3.504, 6.526], [3.222, 7.095, 7.562], [2.275, 1.587, 16.487], [3.409, 7.758, 6.084], [8.639, 8.682, 7.691], [8.514, 7.669, 11.3], [4.869, 7.239, 5.575], [3.482, 8.681, 10.957], [10.0, 7.893, 5.461], [8.78, 8.806, 6.043], [0.496, 0.313, 12.486], [7.026, 10.352, 8.898], [6.186, 4.252, 11.007], [10.136, 4.877, 11.038], [6.868, 3.583, 13.575], [0.367, 4.596, 12.448], [5.224, 0.85, 6.915], [3.758, 9.966, 8.6], [3.105, 9.995, 13.236], [2.774, 3.721, 11.122], [0.204, 5.249, 5.106], [0.657, 6.54, 7.344], [2.69, 9.448, 9.723], [5.748, 2.313, 6.394], [9.131, 0.715, 10.379], [1.049, 9.609, 20.072], [6.667, 0.817, 18.195], [7.948, 2.491, 23.889], [8.996, 7.692, 17.694], [5.252, 4.384, 19.743], [2.37, 5.478, 18.478], [5.048, 7.834, 19.743], [4.147, 9.375, 18.846], [0.862, 4.073, 17.993], [2.698, 5.995, 23.882], [7.642, 6.259, 18.403], [10.39, 2.493, 23.832], [9.011, 9.522, 19.723], [7.95, 5.989, 23.884], [2.691, 9.494, 23.886], [10.343, 7.746, 21.875], [9.094, 7.742, 23.461], [6.07, 2.968, 16.256], [6.507, 9.49, 22.361], [3.701, 3.913, 15.435], [9.095, 0.74, 23.464], [1.211, 5.665, 20.165], [7.621, 4.237, 22.072], [3.882, 4.047, 18.273], [7.795, 5.702, 16.514], [3.842, 0.742, 23.462], [5.094, 0.74, 21.877], [7.623, 0.738, 22.076], [5.324, 0.664, 19.701], [5.094, 7.74, 21.875], [3.842, 7.743, 23.459], [3.844, 4.242, 23.463], [9.984, 0.768, 19.793], [0.244, 0.888, 17.989], [6.378, 6.08, 20.224], [1.258, 5.995, 22.356], [4.041, 2.452, 16.762], [8.99, 3.017, 16.274], [6.508, 5.989, 22.36], [7.622, 7.742, 22.074], [5.094, 4.241, 21.879], [10.345, 0.742, 21.876], [2.166, 9.074, 16.305], [10.39, 5.994, 23.829], [8.889, 7.185, 15.571], [2.048, 0.308, 10.258], [4.802, 0.728, 15.858], [2.372, 7.746, 22.067], [2.373, 0.745, 22.07], [9.205, 5.974, 19.667], [6.507, 2.488, 22.362], [7.567, 2.563, 17.572], [1.255, 9.495, 22.356], [8.927, 2.566, 19.243], [0.469, 2.46, 16.488], [10.386, 9.495, 23.831], [1.258, 2.494, 22.358], [2.696, 2.494, 23.887], [4.693, 4.944, 13.146], [6.24, 9.43, 20.318], [6.094, 7.539, 18.047], [7.753, 0.672, 15.667], [5.132, 9.49, 23.829], [9.095, 4.239, 23.459], [5.138, 2.49, 23.835], [5.14, 5.994, 23.835], [7.943, 9.491, 23.894], [2.372, 4.244, 22.072], [3.871, 6.152, 19.663], [10.294, 4.106, 19.771], [10.344, 4.24, 21.873], [10.156, 7.95, 19.575], [5.766, 5.127, 15.304], [3.832, 1.432, 18.646], [0.778, 3.649, 14.904], [6.084, 1.407, 14.205], [9.536, 6.425, 10.992], [5.983, 2.531, 20.256], [2.556, 1.536, 11.956], [2.754, 6.362, 16.616], [10.412, 0.861, 15.141], [6.749, 7.604, 15.004], [6.116, 9.553, 16.623], [2.286, 5.136, 13.846], [6.824, 4.297, 18.451], [2.236, 7.603, 13.208], [1.226, 7.476, 18.222], [9.272, 3.859, 13.916], [2.27, 10.431, 18.135], [0.854, 2.448, 20.309], [9.039, 5.859, 14.197], [1.153, 9.372, 14.25]]}, "structure_after_r2SCAN": {"cell_angstrom": [10.5, 10.5, 29.0], "elements": "Si Si O O O O Si Si O Si Si Si O O Si O O O O O Si Si Si O Si Si O O Si Si O Si O O O O O Si Si O O O O O O O O O O O Si O Si O O O Si O O O Si O O O O O O O O Si Si O O O O O Hf Hf Hf O O O Hf O O O O O Hf O Hf O Hf O O O O Hf O O Hf O Hf Hf Hf O O Hf Hf O Hf O O O O O Hf O O O O O Hf Hf Hf O Hf O Hf O O O O O O Hf O O O O O Hf O Hf La O O Dy O O La O O O La La O O O Dy Dy O O Dy", "tags": "11101110100010000010101010011111000100001110011001001010010111100110010111211111121212222121212112221222111211222212111221212112221111222222112111111111111111111111", "positions_angstrom": [[3.454, 8.368, 12.402], [8.112, 1.052, 9.087], [2.235, 5.886, 9.549], [2.651, 1.291, 7.102], [4.854, 7.675, 12.868], [9.41, 8.876, 11.566], [6.382, 8.01, 13.292], [8.625, 1.405, 5.992], [7.475, 7.296, 12.334], [2.862, 2.906, 7.032], [1.826, 6.92, 8.385], [10.411, 3.842, 5.943], [4.91, 2.232, 12.34], [6.499, 3.457, 7.266], [7.624, 4.631, 7.31], [4.256, 3.054, 6.111], [7.015, 5.874, 6.486], [8.949, 10.359, 5.57], [6.415, 9.583, 13.564], [7.37, 8.236, 5.444], [9.551, -0.01, 11.716], [3.783, 0.12, 7.139], [2.215, 4.263, 9.7], [3.461, 9.398, 6.108], [8.95, -0.018, 14.517], [7.291, 8.768, 8.65], [8.755, 1.414, 7.636], [9.161, 8.878, 14.443], [1.729, 7.291, 16.272], [7.468, 3.88, 10.072], [0.526, 7.087, 15.218], [5.607, 3.719, 12.34], [2.096, 7.242, 5.239], [6.136, 8.044, 7.76], [7.091, 1.838, 5.506], [0.528, 4.129, 9.655], [9.135, 4.276, 6.855], [0.604, 6.722, 5.726], [6.324, 7.329, 6.297], [3.176, 3.6, 8.491], [8.758, 3.917, 11.088], [8.569, 0.607, 12.973], [7.311, 2.347, 9.607], [7.843, 4.937, 8.873], [9.776, 2.42, 5.361], [7.576, 7.916, 9.946], [1.562, 8.396, 9.044], [1.421, 3.504, 6.526], [3.222, 7.095, 7.562], [2.267, 1.22, 16.118], [3.409, 7.758, 6.084], [8.639, 8.682, 7.691], [8.56, 7.558, 11.163], [4.869, 7.239, 5.575], [3.506, 8.572, 10.796], [10.0, 7.893, 5.461], [8.78, 8.806, 6.043], [0.489, 0.204, 12.37], [7.026, 10.352, 8.898], [6.138, 4.249, 10.891], [10.137, 4.811, 10.859], [6.897, 3.449, 13.374], [0.38, 4.516, 12.236], [5.224, 0.85, 6.915], [3.758, 9.966, 8.6], [3.089, 9.818, 13.075], [2.729, 3.721, 11.115], [0.204, 5.249, 5.106], [0.657, 6.54, 7.344], [2.675, 9.43, 9.677], [5.748, 2.313, 6.394], [9.166, 0.677, 10.292], [1.067, 9.258, 19.65], [6.661, 0.484, 17.819], [7.96, 2.139, 23.45], [9.024, 7.373, 17.366], [5.286, 4.038, 19.308], [2.394, 5.159, 18.062], [5.061, 7.487, 19.295], [4.208, 9.05, 18.364], [0.897, 3.759, 17.561], [2.71, 5.644, 23.443], [7.678, 5.913, 18.015], [10.402, 2.142, 23.392], [9.024, 9.188, 19.358], [7.962, 5.638, 23.444], [2.703, 9.143, 23.447], [10.356, 7.395, 21.436], [9.106, 7.391, 23.022], [6.047, 2.652, 15.886], [6.52, 9.139, 21.922], [3.62, 3.568, 15.101], [9.107, 0.388, 23.024], [1.252, 5.296, 19.742], [7.633, 3.886, 21.633], [3.918, 3.741, 17.843], [7.862, 5.381, 16.125], [3.854, 0.39, 23.022], [5.106, 0.389, 21.438], [7.635, 0.387, 21.636], [5.33, 0.324, 19.289], [5.106, 7.388, 21.435], [3.854, 7.392, 23.019], [3.856, 3.891, 23.024], [9.952, 0.455, 19.368], [0.234, 0.552, 17.598], [6.401, 5.742, 19.795], [1.27, 5.644, 21.916], [4.011, 2.115, 16.378], [9.024, 2.754, 15.854], [6.52, 5.638, 21.921], [7.634, 7.39, 21.634], [5.106, 3.889, 21.439], [10.357, 0.39, 21.436], [2.263, 8.789, 15.98], [10.403, 5.643, 23.389], [8.895, 6.943, 15.237], [2.067, 0.286, 10.253], [4.787, 0.466, 15.421], [2.384, 7.394, 21.628], [2.385, 0.393, 21.631], [9.234, 5.604, 19.27], [6.519, 2.136, 21.922], [7.591, 2.185, 17.108], [1.267, 9.144, 21.917], [8.924, 2.254, 18.803], [0.502, 2.174, 16.088], [10.398, 9.144, 23.392], [1.271, 2.142, 21.919], [2.709, 2.143, 23.448], [4.735, 4.869, 13.057], [6.248, 9.07, 19.881], [6.065, 7.118, 17.586], [7.751, 0.467, 15.49], [5.145, 9.139, 23.39], [9.107, 3.888, 23.02], [5.151, 2.139, 23.396], [5.152, 5.643, 23.395], [7.955, 9.139, 23.455], [2.385, 3.892, 21.633], [3.886, 5.822, 19.246], [10.316, 3.766, 19.336], [10.357, 3.888, 21.434], [10.175, 7.63, 19.174], [5.638, 4.93, 15.247], [3.821, 1.121, 18.281], [0.821, 3.225, 14.442], [6.163, 1.23, 13.9], [9.59, 6.362, 10.762], [6.008, 2.192, 19.83], [2.54, 1.473, 11.993], [2.82, 6.076, 16.182], [10.41, 0.504, 14.939], [6.713, 7.334, 14.768], [5.987, 9.252, 16.247], [2.302, 4.963, 13.526], [6.819, 3.968, 17.993], [2.251, 7.42, 12.97], [1.285, 7.12, 17.84], [9.244, 3.676, 13.619], [2.264, 10.132, 17.788], [0.86, 2.096, 19.87], [9.144, 5.705, 13.838], [1.125, 9.146, 14.01]]}, "notes_on_the_results": {"known_limit": "Where our DFT code holds a lanthanide's 4f shell in the core, it uses pslibrary's PAW files with an added f projector. That projector was set by agreement with VASP, so a repeat in VASP isn't wholly independent. "}, "run_times": ["melt and quench of 2 cells with the learned potential PET-MAD, 64 runs (164 atoms): 2,774 to 5,912 s each on 4 vCPUs (AMD EPYC, Intel Xeon).", "r²SCAN relaxation in our DFT code, 128 runs (164 atoms): 111 to 2,070 s each on 16 vCPUs (AMD EPYC, Intel Xeon).", "HSE06 single point in our DFT code, 4 runs (164 atoms): 469 to 1,177 s each on 16 vCPUs (AMD EPYC, Intel Xeon)."]}